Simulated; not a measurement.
{"formula": "Ti3Nb3Au", "space_group": "P-1", "property": "orbital make-up of the electronic states", "method": {"name": "r²SCAN, with Löwdin's projections of the states", "program": "our DFT code", "known_error": "In our tests on 61 crystals, our DFT code and VASP agreed within 0.05 eV on a centre and 1 point on a share nine times in ten, but another choice of orbitals often changes a share by 10 to 60% of itself, and typically moves a centre by 0.1 eV, or by 0.3 for an early metal's d and 0.7 for a metal's p."}, "notes": ["Our DFT code projects the states on free atoms' orbitals, made orthogonal by Löwdin's method, and our own script averages over energy, so counts and shares are approximate.", "A shell's centre is the mean energy of the middle 80% of its filled states, over all its element's atoms, and its marks are the means around their 10% and 90% points. Its count includes its share of the bonds, so a formally empty shell has one too.", "Energies are from the Fermi level, and states are counted down to −12 eV, or −17 for Ti 3d and Nb 4d. A shell may have gaps between its marks, so its centre is a mean and needn't be a level. Weight in a distant band can pull a mark far out, and the centre too.", "Densities of states are of both spins, and are converged to about 5%, except beside narrow peaks and in dips. Those at the Fermi level are averaged over about 0.1 eV, so beside a steep edge they take in its tail.", "The rest of the states lies in shells that aren't named, such as most elements' outer s, or in no orbital, as between the atoms. Most metals' empty p shells aren't projected on, so their neighbours' counts and shares take in part of that weight.", "These states are calculated without spin–orbit coupling, which would split Au 5d."], "caution": "The crystal's structure or ground state is in some doubt; see the notes after the results.", "structure": {"cell": {"a": 5.594, "b": 7.075, "c": 7.122, "alpha": 117.54, "beta": 97.12, "gamma": 98.12}, "sites": [["Ti", "2i", 0.0468, 0.4329, 0.2814], ["Ti", "2i", 0.2418, 0.0034, 0.9956], ["Ti", "2i", 0.3884, 0.7208, 0.1427], ["Nb", "2i", 0.0929, 0.2779, 0.8535], ["Nb", "2i", 0.1747, 0.1392, 0.424], ["Nb", "2i", 0.3188, 0.8617, 0.5738], ["Au", "2i", 0.4598, 0.5765, 0.7304]], "relaxed_in": "r²SCAN", "starting_structure": "a calculated one from the Alexandria database"}, "values": {"filled_shells": {"Ti 3d": {"electrons_per_atom": 2.8, "centre_eV": -1.29, "lower_mark_eV": -3.5, "upper_mark_eV": -0.2}, "Nb 4d": {"electrons_per_atom": 4.4, "centre_eV": -1.68, "lower_mark_eV": -3.5, "upper_mark_eV": -0.4}, "Au 5d": {"electrons_per_atom": 9.4, "centre_eV": -5.47, "lower_mark_eV": -5.9, "upper_mark_eV": -4.3}}, "states_at_the_fermi_level_per_eV_per_atom": 1.03, "mean_states_per_eV_per_atom_in_ranges_from_the_fermi_level": {"−1.5 to 0 eV": 1.31, "−0.3 to 0 eV": 1.14, "0 to 0.3 eV": 1.04, "0 to 1.5 eV": 0.92}, "shares_at_the_fermi_level_percent": {"Ti 3d": 49, "Nb 4d": 36, "Au 5d": 2, "the rest": 13}, "states_at_the_fermi_level_per_eV_per_atom_of_its_element": {"Ti 3d": 1.17, "Nb 4d": 0.87, "Au 5d": 0.13}}, "ground_state": {"method": "r²SCAN", "program": "our DFT code", "energy_above_hull_meV_per_atom": 104, "magnetic_order": "ferromagnetic", "kind_of_order_is_decided_in_this_method": false}, "notes_on_the_results": {"notes": ["Within 1.5 eV of the Fermi level the density of states, per eV and atom and averaged over about 0.1 eV, is highest (1.39) at −0.60 eV. Within 1.5 eV of the Fermi level it is lowest (0.70) at +1.40 eV.", "The remaining notes are on the crystal's structure and ground state.", "The magnetic order is undecided, since the lowest states are too close to rank with confidence. DFT often gives a metal weak moments that the real one lacks, so this one's may not be real."]}, "run_times": {"this_property": ["Our DFT code, r²SCAN single point with density of states (14 atoms, 252 k-points, 1,452-point k-mesh for the density of states, spin-polarised): 6.9 min on 16 vCPUs (Intel Xeon)."]}}